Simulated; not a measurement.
{"formula": "Hf4Ni15Ga", "space_group": "P4/mmm", "property": "orbital make-up of the electronic states", "method": {"name": "r²SCAN, with Löwdin's projections of the states", "program": "our DFT code", "known_error": "In our tests on 61 crystals, our DFT code and VASP agreed within 0.05 eV on a centre and 1 point on a share nine times in ten, but another choice of orbitals often changes a share by 10 to 60% of itself, and typically moves a centre by 0.1 eV, or by 0.3 for an early metal's d and 0.7 for a metal's p."}, "notes": ["Our DFT code projects the states on free atoms' orbitals, made orthogonal by Löwdin's method, and our own script averages over energy, so counts and shares are approximate.", "A shell's centre is the mean energy of the middle 80% of its filled states, over all its element's atoms, and its marks are the means around their 10% and 90% points. Its count includes its share of the bonds, so a formally empty shell has one too.", "Energies are from the Fermi level, and states are counted down to −12 eV, or −17 for Hf 5d, Ga 4s and Ga 4p. A shell may have gaps between its marks, so its centre is a mean and needn't be a level. Weight in a distant band can pull a mark far out, and the centre too.", "Densities of states are of both spins, and are converged to about 5%, except beside narrow peaks and in dips. Those at the Fermi level are averaged over about 0.1 eV, so beside a steep edge they take in its tail.", "The rest of the states lies in shells that aren't named, such as most elements' outer s, or in no orbital, as between the atoms. Most metals' empty p shells aren't projected on, so their neighbours' counts and shares take in part of that weight.", "These states are calculated without spin–orbit coupling, which would split Hf 5d."], "caution": "The crystal's structure or ground state is in some doubt; see the notes after the results.", "structure": {"cell": {"a": 3.677, "c": 18.154}, "sites": [["Hf", "2g", 0, 0, 0.1924], ["Hf", "2g", 0, 0, 0.3975], ["Ni", "1c", 0.5, 0.5, 0], ["Ni", "2e", 0, 0.5, 0.5], ["Ni", "2h", 0.5, 0.5, 0.1947], ["Ni", "2h", 0.5, 0.5, 0.3988], ["Ni", "4i", 0, 0.5, 0.0921], ["Ni", "4i", 0, 0.5, 0.2964], ["Ga", "1a", 0, 0, 0]], "relaxed_in": "r²SCAN", "starting_structure": "a calculated one from the Alexandria database"}, "values": {"filled_shells": {"Hf 5d": {"electrons_per_atom": 3.3, "centre_eV": -3.37, "lower_mark_eV": -5.1, "upper_mark_eV": -1.3}, "Ni 3d": {"electrons_per_atom": 8.9, "centre_eV": -2.1, "lower_mark_eV": -3.7, "upper_mark_eV": -0.8}, "Ga 4s": {"electrons_per_atom": 1.3, "centre_eV": -7.44, "lower_mark_eV": -9.7, "upper_mark_eV": -2.3}, "Ga 4p": {"electrons_per_atom": 2.5, "centre_eV": -4.27, "lower_mark_eV": -6.9, "upper_mark_eV": -1.7}}, "states_at_the_fermi_level_per_eV_per_atom": 0.24, "mean_states_per_eV_per_atom_in_ranges_from_the_fermi_level": {"−1.5 to 0 eV": 1.49, "−0.3 to 0 eV": 0.39, "0 to 0.3 eV": 0.12, "0 to 1.5 eV": 0.58}, "shares_at_the_fermi_level_percent": {"Ni 3d": 84, "Hf 5d": 5, "Ga 4p": 2, "the rest": 9}, "states_at_the_fermi_level_per_eV_per_atom_of_its_element": {"Hf 5d": 0.062, "Ni 3d": 0.27, "Ga 4s": 0.014, "Ga 4p": 0.073}}, "ground_state": {"method": "r²SCAN", "program": "our DFT code", "energy_above_hull_meV_per_atom": 13, "magnetic_order": "ferromagnetic", "kind_of_order_is_decided_in_this_method": false}, "notes_on_the_results": {"notes": ["Within 1.5 eV of the Fermi level the density of states, per eV and atom and averaged over about 0.1 eV, is highest (2.68) at the lower end of that range. Within 1.5 eV of the Fermi level it is lowest (0.081) at +0.25 eV.", "The remaining notes are on the crystal's structure and ground state.", "The magnetic order is undecided, since the lowest states are too close to rank with confidence. DFT often gives a metal weak moments that the real one lacks, so this one's may not be real."]}, "run_times": {"this_property": ["Our DFT code, r²SCAN single point with density of states (20 atoms, 300 k-points, 1,296-point k-mesh for the density of states, spin-polarised): 4.1 min on 16 vCPUs (Intel Xeon)."]}}